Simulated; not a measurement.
{"formula": "Rb2Sb4S7", "space_group": "P-1", "property": "Mössbauer parameters", "of": {"nucleus": "121Sb"}, "method": {"name": "r²SCAN+rVV10", "program": "dft", "known_error": "In our tests its isomer shifts missed 16 measured ones by 0.5 mm/s on average, and its quadrupole couplings missed 83 measured ones of various elements, three of them Sb's, by 10% in the median."}, "notes": ["The parameters are for atoms at rest. Velocities are for the γ ray of 37.13 keV. The coupling is eQVzz, for the ground level's tabulated quadrupole moment Q of −543 mb (Stone, IAEA, INDC(NDS)-0833, 2021). A site's number counts its element's sites in the structure's order.", "The isomer shift is against InSb, from the density at the nucleus by a straight line that is fitted to the measured shifts of 16 sites. In our tests that line put InSb itself at +0.47 mm/s, and not at zero. How well it ranks similar crystals hasn't been tested.", "Spin–orbit coupling is left out, which can move the gradients at and beside Sb. In our tests it moved some heavy elements' by next to nothing, and Bi's in Bi₂Se₃ by over half.", "The remaining notes are on the crystal's structure and ground state.", "The gap in r²SCAN+rVV10 is typically 20 to 30% too narrow, by our tests."], "caution": "The crystal's structure or ground state is in some doubt; see the notes after the results.", "values": {"sites": {"Sb1": {"isomer_shift_mm_per_s": -4.94, "quadrupole_coupling_mm_per_s": 10.76, "Vzz_1e21_V_per_m2": -24.6, "asymmetry": 0.28, "Vzz_axis": "at 39° to its shortest bond (to S)"}, "Sb2": {"isomer_shift_mm_per_s": -4.93, "quadrupole_coupling_mm_per_s": 10.48, "Vzz_1e21_V_per_m2": -23.9, "asymmetry": 0.22, "Vzz_axis": "at 36° to its shortest bond (to S)"}, "Sb3": {"isomer_shift_mm_per_s": -3.86, "quadrupole_coupling_mm_per_s": 11.28, "Vzz_1e21_V_per_m2": -25.7, "asymmetry": 0.17, "Vzz_axis": "at 52° to its shortest bond (to S)"}, "Sb4": {"isomer_shift_mm_per_s": -4.15, "quadrupole_coupling_mm_per_s": 10.76, "Vzz_1e21_V_per_m2": -24.5, "asymmetry": 0.44, "Vzz_axis": "at 47° to its shortest bond (to S)"}}, "mean_isomer_shift_mm_per_s": -4.47}, "structure": {"cell": {"a": 7.879, "b": 9.524, "c": 11.21, "alpha": 83.46, "beta": 84.52, "gamma": 70.67}, "sites": [["Rb", "2i", 0.1183, 0.216, 0.4504], ["Rb", "2i", 0.2333, 0.7986, 0.8772], ["Sb", "2i", -0.014, 0.3047, 0.7675], ["Sb", "2i", 0.2392, 0.3417, 0.0379], ["Sb", "2i", 0.3553, 0.9157, 0.1713], ["Sb", "2i", 0.4607, 0.4752, 0.662], ["S", "2i", 0.0366, 0.5552, 0.8379], ["S", "2i", 0.0682, 0.9473, 0.2857], ["S", "2i", 0.1372, 0.1546, 0.9482], ["S", "2i", 0.2741, 0.5248, 0.4674], ["S", "2i", 0.3215, 0.6042, 0.1445], ["S", "2i", 0.3879, 0.1554, 0.2121], ["S", "2i", 0.453, 0.2177, 0.6617]], "relaxed_in": "r²SCAN+rVV10", "starting_structure": "a calculated one from the Materials Project"}, "ground_state": {"method": "r²SCAN+rVV10", "program": "dft", "energy_above_hull_meV_per_atom": 14, "magnetic_order": "none"}, "notes_on_the_results": {"notes": ["By Löwdin's projections, Sb1's valence shell holds 1.81 s and 2.44 p electrons, of which the p orbital along the axis of Vzz holds 0.97 electrons, and the two across it 0.74 each on average; Sb3's valence shell holds 1.78 s and 2.49 p electrons, of which the p orbital along the axis of Vzz holds 1.02 electrons, and the two across it 0.74 each on average; Sb4's valence shell holds 1.79 s and 2.46 p electrons, of which the p orbital along the axis of Vzz holds 0.99 electrons, and the two across it 0.74 each on average. These counts move charge from anions to cations, so they compare only between sites with like neighbours, and to about 0.03 electron. In our tests such counts followed large changes of a gradient, but not always those of about 10%. In a few test crystals an s electron was worth about −19 mm/s of shift, and a p electron +1.", "The remaining notes are on the crystal's structure and ground state.", "The crystal lies 14 meV per atom above another structure of this formula, one built by analogy with a form of K₂Sb₄S₇, in space group C2/c."]}, "run_times": {"this_property": ["r²SCAN+rVV10 single point with electric field gradients (26 atoms, 60 k-points): 26 s on 16 vCPUs (AMD EPYC).", "r²SCAN+rVV10 single point (26 atoms, 60 k-points): 45 s on 16 vCPUs (AMD EPYC).", "Together these used 19 vCPU-minutes."]}}